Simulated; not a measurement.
{"formula": "Pd2CuGe4", "space_group": "R-3m", "property": "relaxed structure and formation energy", "method": {"name": "r²SCAN", "program": "dft", "known_error": "On alloys and other crystals with few anions or none in our tests, it missed measured formation enthalpies by 0.05 eV per atom and volumes by 1.5% on average. Its competing phases and elements may have used any of our builds. Put on one zero, their energies agreed within 0.13 meV per atom in nine of ten, but about one magnetic run in fifty ended in another state."}, "notes": ["A learned potential took the relaxation's first steps, and DFT finished it. No distortion of lower symmetry was looked for, except any that an order of spins or orbitals brings, so the crystal may be unstable against one.", "The hull is built from a list of measured and predicted phases of these elements, in the same method. Most of those were relaxed by a learned potential and then loosely by DFT, which in a few left the potential's cell as it was.", "In our tests the cohesive energies of 22 transition metals missed by 0.4 eV per atom on average, and a compound carries its elements' errors in proportion.", "The states at the Fermi level are averaged over about 0.1 eV.", "A label such as Ge1 counts that element's sites, in the structure's order.", "The formation energy is relative to fcc Pd (ferromagnetic in r²SCAN, unlike the real metal; the moments lower that metal by about 10 meV per Pd atom), fcc Cu and diamond Ge.", "Our list of phases has no other structure of this formula, so none was compared."], "structure": {"cell": {"a": 3.934, "c": 26.588}, "sites": [["Pd", "6c", 0, 0, 0.0969], ["Cu", "3a", 0, 0, 0], ["Ge", "6c", 0, 0, 0.1961], ["Ge", "6c", 0, 0, 0.3773]], "relaxed_in": "r²SCAN", "before_relaxation": {"source": "a calculated one from the Alexandria database", "space_group": "R-3m", "cell": {"a": 3.989, "c": 26.857}, "sites": [["Pd", "6c", 0, 0, 0.0972], ["Cu", "3a", 0, 0, 0], ["Ge", "6c", 0, 0, 0.1967], ["Ge", "6c", 0, 0, 0.3776]]}}, "values": {"formation_energy_eV_per_atom": -0.098, "energy_above_hull_meV_per_atom": 141, "cohesive_energy_eV_per_atom": 4.04, "band_gap_eV": 0.0, "states_at_fermi_level_per_eV_per_atom": 0.34, "unenhanced_sommerfeld_coefficient_mJ_per_K2_per_mol_of_atoms": 0.79, "density_g_per_cm3": 7.92, "volume_Å3_per_atom": 16.97, "magnetic_order": "none", "dimensions_of_bonding": 3, "is_polar": false, "nearest_neighbours_Å": {"Pd–Ge": 2.51, "Cu–Ge": 2.55}, "neighbours": {"Pd": "7 Ge (3 at 2.51, 1 at 2.64 and 3 at 2.67 Å) and 1 Cu at 2.58 Å", "Cu": "6 Ge at 2.55 Å and 2 Pd at 2.58 Å", "Ge1": "4 Pd (3 at 2.51 and 1 at 2.64 Å) and 3 Ge at 2.76 Å", "Ge2": "3 Cu at 2.55 Å and 3 Pd at 2.67 Å"}, "shortest_distances_of_other_pairs_Å": {"Pd–Pd": 3.93, "Cu–Cu": 3.93}, "lowest_mixture_of_other_formulas": [{"formula": "PdGe", "space_group": "Pnma", "share_of_atoms": 0.571, "formation_energy_eV_per_atom": -0.418, "structure_is_from": "the Materials Project"}, {"formula": "Ge", "share_of_atoms": 0.286}, {"formula": "Cu", "share_of_atoms": 0.143}], "energy_above_that_mixture_meV_per_atom": 141}, "notes_on_the_results": {"notes": ["No lower state came from starting with parallel or opposed spins."]}, "run_times": {"relaxation_and_ground_state": ["The learned potential PET-MAD, first guess at the structure, which DFT may not use (7 atoms): 10 s on 4 vCPUs (AMD EPYC).", "r²SCAN single point, 10 runs: from 9 s (7 atoms, 338 k-points, light settings) to 29 s (14 atoms, 169 k-points, spin-polarised, light settings) on 4 vCPUs (Intel Xeon), summing to 2.8 min.", "r²SCAN single point, 2 runs (14 atoms, 196 k-points, spin-polarised, light settings): 11 to 23 s each on 16 vCPUs.", "r²SCAN relaxation (7 atoms, 392 k-points, 5 steps): 20 s on 4 vCPUs (Intel Xeon).", "r²SCAN single point with band energies (7 atoms, 432 k-points, bands at 276 k-points): 9 s on 16 vCPUs (Intel Xeon).", "Together these used 25 vCPU-minutes."]}}